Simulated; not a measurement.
{"material": "amorphous Ga₂O₃ on monolayer MoS₂", "family": "amorphous insulators on monolayer channels", "design": {"channel": "MoS2", "host": "Ga", "guest": null, "share": 0.1, "nitrogen": 0}, "what": "one periodic stack of amorphous Ga₂O₃ and monolayer MoS₂, with two interfaces", "formula": "Ga54Mo12H8O85S24", "method": "A stack is periodic, with one perfect trigonal prismatic sheet of 12 formula units between the two faces of a film of the insulator. The film was melted and quenched alone by the learned potential PET-MAD, with every mass set to 25 u, and four hydrogens on each face, which extra anions balance (two H₂O in an oxide). Restraints kept it within 21 Å, the anions apart, and each hydrogen on an anion near its face. That potential, with D3's dispersion, laid the sheet on the film and set the stack's height. Then r²SCAN+rVV10 relaxed its atoms for up to about eight steps at Γ, and r²SCAN at one other k-point lined up the sheet and the film's middle by the potentials at their atoms. The insulator's edges are medians over 6 cells of the glass alone, which PET-MAD quenched and r²SCAN relaxed. They are from PBE0 with 1/ε∞ of exact exchange, in one snapshot of PET-MAD's zero-point and 300 K vibrations. The sheet is cut from the 2H crystal, as r²SCAN+rVV10 relaxes that. Its edges are the free sheet's in HSE06, each moved as spin–orbit coupling moves r²SCAN's. The code is our DFT code, but for the crystal, the spin–orbit shifts and the glass's ε∞, which are VASP's.", "check_against_measurements": {"summary": "This method failed its check, against 20 barriers for holes by photoemission on MoS₂ and WS₂ of one or more layers. A change of insulator was 1.31 eV off (root mean square), where 0.5 was allowed and predicting no change gives 1.28. The values were 1.0 eV off, and the worst, one each of TiO₂ and ZnO, 2.5 eV. Three changes of channel on silica were 0.95 eV off, against 0.57. Six conduction edges by internal photoemission were from 0.4 eV too low to 1.4 eV too high. These figures are from before hydrogen was tethered to the anions in the melt. The channel's gap, which the barrier for electrons subtracts, is unchecked, as are the density, the permittivity and the bonds.", "properties": {}}, "caveats": ["The barriers rest on the dipoles of the film's faces, which the potential and the assumed amount of hydrogen set, and the standard errors leave that out. The potential feels no long-range field, and nothing keeps a film unpolarised. So a stack's barriers are for the film's middle, between faces whose own can differ by 2 eV. An insulator that is grown on a sheet may meet it quite differently, and its screening of the sheet's gap isn't included.", "A stack has a gap if r²SCAN gives it over 0.3 eV at its one k-point. The others are averaged in, and the mean is unsound if they are the majority.", "By our own rule, a cell is partly crystallised if its cations' strongest Bragg peak is over half a perfect crystal's. Glassy ones have 0.15 to 0.4 of it, and some lie between.", "The hybrid's gaps of these glasses can miss those of real films by about 2 eV either way. Silica's is 9.9 eV against a measured 8.9 (Afanas'ev and Stesmans, 2000).", "The quick quench leaves defects in some films, such as molecules of water, or silicon with under four anions."], "this_stack": {"electron_barrier_ev": 0.721, "hole_barrier_ev": 1.877, "r2scan_gap_at_one_k_point_ev": 2.136}, "mean_of_all_stacks": {"electron_barrier_ev": 0.221, "hole_barrier_ev": 2.376, "percent_with_a_gap": 100.0}, "partly_crystallised": false, "strongest_bragg_peak_of_the_cations": 0.239, "closest_pair_across_without_hydrogen": {"atoms": "S–O", "angstrom": 3.01}, "hydrogens_on_no_anion": 0, "oxygens_with_two_or_more_hydrogens": 1, "quench_ps": 14.1, "structure_from_learned_potential": {"lattice_angstrom": [[11.0, 0.0, 0.0], [-5.5, 9.526, 0.0], [0.0, 0.0, 26.309]], "sites_fractional": [["Mo", 0.1861, 0.6795, 0.0548], ["S", 0.8538, 0.3474, 0.9955], ["S", 0.8539, 0.3476, 0.1138], ["Mo", 0.3546, 0.014, 0.055], ["S", 0.0203, 0.6802, 0.9955], ["S", 0.0198, 0.6802, 0.1139], ["Mo", 0.1866, 0.1803, 0.0545], ["S", 0.853, 0.8471, 0.9958], ["S", 0.8527, 0.847, 0.1136], ["Mo", 0.3532, 0.5156, 0.0541], ["S", 0.0199, 0.1802, 0.9953], ["S", 0.0199, 0.1804, 0.1136], ["Mo", 0.5202, 0.8469, 0.0547], ["S", 0.1861, 0.514, 0.9954], ["S", 0.1865, 0.5137, 0.1137], ["Mo", 0.5215, 0.3476, 0.0542], ["S", 0.189, 0.0147, 0.9963], ["S", 0.1874, 0.0142, 0.1136], ["Mo", 0.6862, 0.6803, 0.0545], ["S", 0.3536, 0.3476, 0.9953], ["S", 0.3545, 0.3497, 0.1123], ["Mo", 0.8531, 0.0136, 0.0546], ["S", 0.5201, 0.6813, 0.9953], ["S", 0.5199, 0.6807, 0.1136], ["Mo", 0.6875, 0.1806, 0.0547], ["S", 0.3531, 0.8466, 0.9959], ["S", 0.3533, 0.8464, 0.114], ["Mo", 0.8538, 0.5139, 0.0546], ["S", 0.521, 0.1799, 0.9956], ["S", 0.5213, 0.1816, 0.1139], ["Mo", 0.02, 0.8467, 0.0547], ["S", 0.6879, 0.5145, 0.9954], ["S", 0.6871, 0.5144, 0.1135], ["Mo", 0.0203, 0.3472, 0.0545], ["S", 0.6867, 0.0138, 0.9956], ["S", 0.6869, 0.014, 0.1137], ["Ga", 0.0735, 0.9841, 0.5782], ["Ga", 0.4837, 0.7591, 0.77], ["Ga", 0.2588, 0.8655, 0.7936], ["O", 0.1791, 0.0563, 0.4085], ["O", 0.44, 0.769, 0.4677], ["Ga", 0.0942, 0.3089, 0.7191], ["Ga", 0.1025, 0.3202, 0.8394], ["O", 0.3979, 0.7039, 0.5569], ["O", 0.1363, 0.5539, 0.447], ["Ga", 0.1295, 0.6714, 0.3966], ["Ga", 0.3879, 0.9382, 0.329], ["O", 0.7394, 0.0164, 0.4828], ["O", 0.4334, 0.3482, 0.4059], ["O", 0.1952, 0.3702, 0.2776], ["Ga", 0.3749, 0.7042, 0.625], ["Ga", 0.3722, 0.1586, 0.4079], ["O", 0.9933, 0.1165, 0.7359], ["O", 0.9503, 0.5085, 0.5927], ["O", 0.4504, 0.4256, 0.3086], ["O", 0.2485, 0.9011, 0.285], ["O", 0.051, 0.6138, 0.3317], ["O", 0.2664, 0.0318, 0.5672], ["O", 0.5772, 0.0012, 0.3064], ["O", 0.0996, 0.4146, 0.541], ["Ga", 0.8028, 0.293, 0.7075], ["Ga", 0.383, 0.9564, 0.6797], ["Ga", 0.4003, 0.1914, 0.5241], ["O", 0.6973, 0.4187, 0.4209], ["Ga", 0.7963, 0.7735, 0.7883], ["O", 0.904, 0.1937, 0.836], ["Ga", 0.7425, 0.7614, 0.4074], ["O", 0.2578, 0.0213, 0.8197], ["O", 0.503, 0.4106, 0.6659], ["O", 0.3256, 0.3271, 0.5921], ["Ga", 0.2947, 0.218, 0.6539], ["O", 0.1196, 0.4144, 0.7766], ["Ga", 0.3472, 0.5109, 0.3325], ["O", 0.486, 0.3005, 0.8749], ["Ga", 0.0828, 0.0672, 0.4655], ["Ga", 0.9145, 0.3696, 0.5462], ["O", 0.2005, 0.1149, 0.3103], ["O", 0.8764, 0.6313, 0.5238], ["O", 0.3193, 0.8105, 0.3832], ["Ga", 0.4208, 0.5163, 0.6929], ["O", 0.686, 0.2813, 0.6558], ["O", 0.9711, 0.8477, 0.325], ["O", 0.0696, 0.8992, 0.9], ["Ga", 0.9625, 0.9709, 0.6894], ["Ga", 0.8322, 0.0694, 0.4168], ["O", 0.1656, 0.413, 0.3678], ["O", 0.5614, 0.0077, 0.6436], ["O", 0.31, 0.1942, 0.2168], ["O", 0.6833, 0.3627, 0.3209], ["O", 0.2947, 0.8226, 0.6277], ["Ga", 0.668, 0.2476, 0.4487], ["O", 0.2963, 0.4601, 0.4857], ["O", 0.4719, 0.1494, 0.4649], ["O", 0.2362, 0.5579, 0.66], ["Ga", 0.146, 0.3904, 0.4366], ["Ga", 0.8836, 0.6359, 0.5975], ["Ga", 0.8366, 0.0583, 0.5447], ["O", 0.0221, 0.7341, 0.4239], ["O", 0.7783, 0.3541, 0.502], ["O", 0.8846, 0.6265, 0.2663], ["Ga", 0.0671, 0.7711, 0.2916], ["O", 0.1161, 0.0601, 0.6475], ["O", 0.3993, 0.1375, 0.6812], ["Ga", 0.3659, 0.2227, 0.8219], ["O", 0.1873, 0.2093, 0.8398], ["O", 0.685, 0.8614, 0.7764], ["O", 0.0322, 0.9184, 0.5094], ["O", 0.0235, 0.1225, 0.5575], ["O", 0.2502, 0.2067, 0.4974], ["Ga", 0.0387, 0.7367, 0.7271], ["O", 0.5084, 0.9996, 0.5455], ["O", 0.4769, 0.8763, 0.722], ["Ga", 0.089, 0.0086, 0.8468], ["O", 0.4265, 0.7043, 0.317], ["O", 0.1921, 0.7545, 0.5207], ["O", 0.7585, 0.3395, 0.8427], ["Ga", 0.0431, 0.0177, 0.3571], ["O", 0.0184, 0.2015, 0.4509], ["Ga", 0.039, 0.7599, 0.4908], ["Ga", 0.3193, 0.8972, 0.5622], ["O", 0.7249, 0.8204, 0.267], ["O", 0.4654, 0.1189, 0.3575], ["Ga", 0.5608, 0.8727, 0.5191], ["O", 0.7451, 0.4037, 0.7397], ["O", 0.9032, 0.9367, 0.418], ["O", 0.7504, 0.1207, 0.7384], ["O", 0.7324, 0.6064, 0.8148], ["Ga", 0.7089, 0.7676, 0.617], ["O", 0.4398, 0.5836, 0.7565], ["Ga", 0.1928, 0.3095, 0.5415], ["O", 0.4993, 0.308, 0.7731], ["Ga", 0.1654, 0.5818, 0.8142], ["Ga", 0.3006, 0.2816, 0.2732], ["O", 0.9476, 0.1179, 0.3486], ["O", 0.8044, 0.1915, 0.5761], ["O", 0.7072, 0.6318, 0.3545], ["O", 0.5205, 0.6791, 0.6495], ["O", 0.5326, 0.252, 0.5769], ["O", 0.9276, 0.8197, 0.7328], ["O", 0.8779, 0.3098, 0.3041], ["O", 0.6942, 0.5913, 0.6027], ["O", 0.7795, 0.9151, 0.6674], ["O", 0.9818, 0.6305, 0.6717], ["Ga", 0.5891, 0.4342, 0.3609], ["O", 0.9133, 0.9465, 0.8215], ["Ga", 0.8742, 0.4774, 0.3069], ["Ga", 0.6846, 0.4261, 0.8038], ["O", 0.9774, 0.351, 0.6818], ["O", 0.7362, 0.172, 0.4004], ["Ga", 0.8437, 0.0545, 0.7846], ["O", 0.5336, 0.4222, 0.5135], ["O", 0.4289, 0.5767, 0.3985], ["O", 0.0485, 0.9085, 0.2217], ["O", 0.1476, 0.4823, 0.8715], ["O", 0.3422, 0.7588, 0.8123], ["Ga", 0.6717, 0.1868, 0.3353], ["O", 0.2601, 0.3324, 0.6978], ["Ga", 0.6098, 0.8473, 0.3077], ["Ga", 0.4533, 0.7549, 0.3985], ["O", 0.6524, 0.8635, 0.3816], ["O", 0.6606, 0.6388, 0.4595], ["Ga", 0.6238, 0.1549, 0.5975], ["Ga", 0.7968, 0.7219, 0.295], ["Ga", 0.2657, 0.6277, 0.5035], ["Ga", 0.4654, 0.4898, 0.4556], ["O", 0.9242, 0.8217, 0.6107], ["Ga", 0.5648, 0.3071, 0.703], ["Ga", 0.0605, 0.5268, 0.6489], ["O", 0.6992, 0.8757, 0.5645], ["Ga", 0.7239, 0.5094, 0.4846], ["Ga", 0.6566, 0.9707, 0.6927], ["O", 0.0819, 0.6878, 0.7922], ["Ga", 0.5318, 0.4209, 0.5901], ["O", 0.2285, 0.8802, 0.7255], ["Ga", 0.0357, 0.2949, 0.3191], ["H", 0.2248, 0.045, 0.2973], ["H", 0.9744, 0.9309, 0.2256], ["H", 0.1348, 0.999, 0.2184], ["H", 0.3462, 0.2553, 0.1877], ["H", 0.7149, 0.3203, 0.8757], ["H", 0.8533, 0.2482, 0.8372], ["H", 0.9746, 0.8521, 0.9125], ["H", 0.4498, 0.3288, 0.903]]}, "structure_after_r2scan": {"lattice_angstrom": [[11.0, 0.0, 0.0], [-5.5, 9.526, 0.0], [0.0, 0.0, 26.309]], "sites_fractional": [["Mo", 0.239, 0.7128, 0.0436], ["S", 0.9061, 0.3798, 0.9839], ["S", 0.906, 0.3798, 0.1028], ["Mo", 0.4056, 0.0467, 0.0431], ["S", 0.0725, 0.7122, 0.9843], ["S", 0.0721, 0.7126, 0.1028], ["Mo", 0.2385, 0.2124, 0.0432], ["S", 0.9046, 0.8796, 0.9846], ["S", 0.9058, 0.8799, 0.1029], ["Mo", 0.4056, 0.5473, 0.0439], ["S", 0.0719, 0.2131, 0.9837], ["S", 0.0727, 0.2133, 0.1027], ["Mo", 0.5724, 0.88, 0.0436], ["S", 0.24, 0.5472, 0.9844], ["S", 0.2386, 0.5465, 0.1032], ["Mo", 0.5729, 0.3798, 0.0433], ["S", 0.2385, 0.0459, 0.9837], ["S", 0.2388, 0.046, 0.1024], ["Mo", 0.7384, 0.7128, 0.0438], ["S", 0.4055, 0.3807, 0.9844], ["S", 0.4056, 0.3792, 0.1025], ["Mo", 0.9054, 0.0468, 0.0435], ["S", 0.5721, 0.7132, 0.9842], ["S", 0.5723, 0.7136, 0.1032], ["Mo", 0.7392, 0.2132, 0.0434], ["S", 0.4056, 0.8795, 0.984], ["S", 0.4057, 0.8804, 0.1028], ["Mo", 0.9058, 0.5462, 0.0434], ["S", 0.573, 0.2134, 0.9838], ["S", 0.5722, 0.213, 0.1027], ["Mo", 0.0723, 0.8793, 0.0432], ["S", 0.7393, 0.547, 0.984], ["S", 0.739, 0.546, 0.1029], ["Mo", 0.0729, 0.3803, 0.0433], ["S", 0.7389, 0.0465, 0.984], ["S", 0.739, 0.0468, 0.1029], ["Ga", 0.0573, 0.9755, 0.5813], ["Ga", 0.4676, 0.7494, 0.7738], ["Ga", 0.2437, 0.8564, 0.7976], ["O", 0.1667, 0.0512, 0.4102], ["O", 0.4279, 0.7626, 0.4713], ["Ga", 0.0787, 0.2998, 0.7227], ["Ga", 0.0841, 0.3082, 0.8435], ["O", 0.3817, 0.696, 0.5604], ["O", 0.1247, 0.5502, 0.4493], ["Ga", 0.1182, 0.6686, 0.3988], ["Ga", 0.3807, 0.9381, 0.3346], ["O", 0.726, 0.0089, 0.4864], ["O", 0.4201, 0.344, 0.4092], ["O", 0.1851, 0.3667, 0.2808], ["Ga", 0.3578, 0.6951, 0.6284], ["Ga", 0.3597, 0.1551, 0.4115], ["O", 0.9783, 0.1075, 0.7401], ["O", 0.9341, 0.4989, 0.5962], ["O", 0.4404, 0.4231, 0.312], ["O", 0.2417, 0.9035, 0.2916], ["O", 0.0419, 0.6123, 0.3334], ["O", 0.2502, 0.0239, 0.5708], ["O", 0.5684, 0.9989, 0.311], ["O", 0.0808, 0.4027, 0.5428], ["Ga", 0.786, 0.2843, 0.7128], ["Ga", 0.3666, 0.9481, 0.6835], ["Ga", 0.3843, 0.1839, 0.5279], ["O", 0.6819, 0.4114, 0.4246], ["Ga", 0.7796, 0.7634, 0.7924], ["O", 0.8861, 0.1828, 0.8399], ["Ga", 0.7302, 0.756, 0.4115], ["O", 0.2514, 0.0195, 0.8214], ["O", 0.4877, 0.4032, 0.6683], ["O", 0.3084, 0.3168, 0.5948], ["Ga", 0.2782, 0.2081, 0.6569], ["O", 0.1069, 0.4041, 0.7809], ["Ga", 0.3351, 0.5061, 0.3361], ["O", 0.4865, 0.3151, 0.8696], ["Ga", 0.0682, 0.0584, 0.4673], ["Ga", 0.8975, 0.3604, 0.5494], ["O", 0.1897, 0.1131, 0.311], ["O", 0.8625, 0.623, 0.5269], ["O", 0.3088, 0.8081, 0.388], ["Ga", 0.405, 0.5067, 0.6959], ["O", 0.6727, 0.2744, 0.6598], ["O", 0.9631, 0.8488, 0.3233], ["O", 0.0591, 0.8589, 0.8898], ["Ga", 0.9474, 0.9623, 0.6934], ["Ga", 0.8192, 0.0636, 0.4202], ["O", 0.1532, 0.4069, 0.3714], ["O", 0.546, 0.0008, 0.6477], ["O", 0.3099, 0.2006, 0.2176], ["O", 0.6733, 0.36, 0.3246], ["O", 0.2796, 0.815, 0.6313], ["Ga", 0.6522, 0.24, 0.4524], ["O", 0.2818, 0.4539, 0.4891], ["O", 0.4562, 0.1427, 0.4688], ["O", 0.219, 0.5481, 0.6629], ["Ga", 0.131, 0.3842, 0.4401], ["Ga", 0.8681, 0.6272, 0.6006], ["Ga", 0.8217, 0.0509, 0.5484], ["O", 0.0074, 0.7274, 0.4264], ["O", 0.7608, 0.346, 0.5059], ["O", 0.8703, 0.6205, 0.2693], ["Ga", 0.059, 0.7685, 0.2917], ["O", 0.0993, 0.0509, 0.651], ["O", 0.3838, 0.1289, 0.6836], ["Ga", 0.349, 0.2184, 0.8219], ["O", 0.171, 0.1977, 0.844], ["O", 0.6686, 0.8512, 0.7812], ["O", 0.0182, 0.9111, 0.5119], ["O", 0.0078, 0.1142, 0.5617], ["O", 0.2341, 0.1983, 0.5002], ["Ga", 0.0226, 0.7277, 0.731], ["O", 0.4931, 0.992, 0.5493], ["O", 0.4611, 0.8672, 0.726], ["Ga", 0.0765, 0.9958, 0.8476], ["O", 0.4141, 0.7004, 0.3215], ["O", 0.1776, 0.748, 0.5237], ["O", 0.7412, 0.3252, 0.8454], ["Ga", 0.0326, 0.0146, 0.3581], ["O", 0.0045, 0.1944, 0.4539], ["Ga", 0.0242, 0.752, 0.4935], ["Ga", 0.3039, 0.8898, 0.5658], ["O", 0.7066, 0.8099, 0.2708], ["O", 0.4579, 0.1185, 0.3623], ["Ga", 0.5467, 0.866, 0.5229], ["O", 0.7283, 0.3946, 0.7449], ["O", 0.8916, 0.9316, 0.4204], ["O", 0.7343, 0.1103, 0.7424], ["O", 0.7205, 0.5981, 0.8202], ["Ga", 0.6933, 0.759, 0.6205], ["O", 0.4275, 0.5751, 0.7594], ["Ga", 0.1758, 0.3, 0.5443], ["O", 0.4804, 0.3024, 0.7729], ["Ga", 0.1486, 0.5714, 0.8181], ["Ga", 0.2929, 0.2805, 0.2748], ["O", 0.9356, 0.1132, 0.3511], ["O", 0.7883, 0.1832, 0.5799], ["O", 0.6985, 0.6282, 0.3587], ["O", 0.5042, 0.6705, 0.6526], ["O", 0.5173, 0.2445, 0.5805], ["O", 0.9108, 0.8101, 0.7367], ["O", 0.8676, 0.3069, 0.3084], ["O", 0.6788, 0.5835, 0.6054], ["O", 0.7637, 0.9053, 0.6716], ["O", 0.9663, 0.623, 0.6752], ["Ga", 0.5774, 0.4302, 0.3644], ["O", 0.899, 0.9375, 0.8253], ["Ga", 0.8634, 0.4748, 0.3099], ["Ga", 0.6606, 0.4129, 0.8094], ["O", 0.9609, 0.343, 0.6869], ["O", 0.7257, 0.1682, 0.4045], ["Ga", 0.8274, 0.0442, 0.7885], ["O", 0.5176, 0.4153, 0.5171], ["O", 0.4168, 0.5718, 0.4021], ["O", 0.0739, 0.8624, 0.2176], ["O", 0.1285, 0.4707, 0.8755], ["O", 0.3257, 0.7478, 0.8162], ["Ga", 0.6644, 0.1857, 0.3391], ["O", 0.244, 0.3231, 0.7007], ["Ga", 0.5975, 0.8431, 0.3118], ["Ga", 0.441, 0.7494, 0.4021], ["O", 0.6404, 0.8588, 0.3858], ["O", 0.6469, 0.6327, 0.4633], ["Ga", 0.6085, 0.1477, 0.6015], ["Ga", 0.785, 0.7173, 0.2986], ["Ga", 0.2534, 0.6231, 0.5059], ["Ga", 0.4512, 0.4842, 0.4591], ["O", 0.9088, 0.813, 0.6134], ["Ga", 0.5505, 0.3006, 0.7054], ["Ga", 0.0425, 0.5167, 0.6528], ["O", 0.6842, 0.8687, 0.5686], ["Ga", 0.7083, 0.502, 0.4883], ["Ga", 0.6405, 0.9618, 0.6962], ["O", 0.0665, 0.6779, 0.7956], ["Ga", 0.5158, 0.4133, 0.5932], ["O", 0.2124, 0.8717, 0.7295], ["Ga", 0.0252, 0.2906, 0.3221], ["H", 0.2176, 0.0432, 0.3009], ["H", 0.9944, 0.8646, 0.2031], ["H", 0.1527, 0.9583, 0.2175], ["H", 0.3698, 0.2646, 0.1918], ["H", 0.7048, 0.3078, 0.8796], ["H", 0.8346, 0.237, 0.841], ["H", 0.9631, 0.7824, 0.8905], ["H", 0.4671, 0.3633, 0.8963]]}, "definitions": "The barrier for holes is the channel's valence edge less the insulator's, and that for electrons is the insulator's conduction edge less the channel's. By our own rule, the glass's valence edge passes over one filled level for every 20 anions, which in oxides usually puts it 0.2 to 0.7 eV under the highest, and with nitrogen can put it further. Its conduction edge passes over up to as many empty levels that are spread over fewer than ten atoms.", "run_times": ["r²SCAN and HSE06 on the channel in our DFT code, 2 runs (3 to 12 atoms): 8 to 30 s each on 16 vCPUs (AMD EPYC, Intel Xeon).", "melt, quench and vibrations of the glass with PET-MAD, 6 runs (125 atoms): 2,142 to 2,286 s each on 4 vCPUs (AMD EPYC).", "r²SCAN relaxation of the glass in our DFT code, 6 runs (125 atoms): 135 to 645 s each on 16 vCPUs (AMD EPYC, Intel Xeon).", "levels of the glass in our DFT code, once with HSE06 and twice with dielectric-dependent PBE0, 6 runs (125 atoms): 434 to 827 s each on 16 vCPUs (AMD EPYC).", "melt and quench of the film with PET-MAD, 16 runs (147 atoms): 1,385 to 2,966 s each on 4 vCPUs (AMD EPYC, Intel Xeon).", "relaxation of the sheet on the film with PET-MAD and D3, 16 runs (183 atoms): 419 to 687 s each on 4 vCPUs (AMD EPYC).", "r²SCAN+rVV10 relaxation of the stack in our DFT code, 15 runs (183 atoms): 72 to 253 s each on 16 vCPUs (AMD EPYC, Intel Xeon).", "r²SCAN+rVV10 relaxation of the stack in our DFT code, with no result as it stopped with an error, 2 runs: 187 to 217 s each on 16 vCPUs (AMD EPYC)."]}